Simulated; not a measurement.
{"what": "The least recoil energy that knocks TiF off a surface, as in sputtering and in the ion step of plasma atomic layer etching", "surface": "bare TiN(100), then modified (N replaced by 3 F: 4 in the cell, or 5.6 per nm²)", "kick": "It's given to the group TiF, led by its Ti, along the outward normal. All its atoms get the same velocity, whereas a real collision usually hits one. Of a recoil of the Ti alone, only 72% would be the motion of the group as a whole, so its threshold could be quite different.", "series": "Other records change the material, its ending, the modifier, its coverage, the kicked atoms or the angle.", "method": "Born–Oppenheimer molecular dynamics in plane-wave PAW DFT, with r²SCAN in VASP, a cutoff of 400 eV and no dipole correction. It has a shifted 2×2 mesh, Gaussian smearing of 0.2 eV, whose free energy it follows, and the PAW files F, N and Ti_pv.", "search": "The kicked atoms are given one common velocity, and the rest start still, at 0 K. Velocity Verlet moves them on VASP's forces, with no thermostat and a time step that keeps each move under about 0.1 Å. As bonds stretch, the electrons are solved again from spin-polarised starts, and a lower state is taken. A trial near the threshold then goes back to about where that state became the lower. The energy that it still gains is added to the outward motion of the kicked atoms and their ligands. A trial ends once the leading atom has turned back, or has come clear, with whatever it carries, by 2.5 Å more than the covalent radii's sum and at least 4 Å, or by 0.8 Å less once it's over the whole slab and pulled by under 0.2 eV/Å. One that does neither in 1.6 ps or 700 steps, or that nears the slab's next image, counts as not leaving. One that is clear counts as leaving if it has energy to spare. That is its kinetic energy along the normal, less the binding that remains and the numerical drift of the total energy, of which a hot molecule, or one with atoms that weren't kicked, is charged only its rise's share. The binding comes from the slab and the fragment calculated apart, each neutral and as it stands. Kicks are tried until one that takes it off and one that doesn't lie within 6%. That assumes that a stronger kick never does less, which can fail where the atom runs into others or can take them with it. Where that seemed likely, a weaker kick was tried too.", "limits": "This is one site and one direction, and counts only the first flight. What leaves is taken to be neutral, and the electrons stay in their lowest state that was found. Their total spin is free to change, which a real flight may be too quick for, and would then cost more. There are no vibrations, which would spread the threshold, and no spin–orbit coupling, which would lower it for a heavy open-shell atom. It isn't the ion energy at which sputtering begins, since an ion passes on only part of its energy, and that has to be turned outwards.", "check_against_measurements": "Three thresholds in r²SCAN were checked against electron-beam damage. A threshold's largest part is the energy to free an atom, which was checked by 24 elements' cohesive energies, without zero-point or spin–orbit terms. In r²SCAN those are a mean of 0.36 eV (6%) off, and the differences between elements 0.51 eV (25%), of which 94% have the right sign. The three thresholds meet the marks that were set beforehand, and those differences miss theirs, of 20%. Neither check has a surface of this sort, so it's unchecked.", "slab": "Ti₃₂F₁₂N₂₈, over 71 Å². The slab was cut from the bulk crystal, with 4 atomic layers. The lowest 2 are held at the bulk's places. The modified layer is the lowest, in r²SCAN+rVV10 in our DFT code, of those that learned potentials proposed after 16,860 trial structures. A plasma leaves a layer that is less ordered, and often thicker. Its lattice is r²SCAN+rVV10's, from our DFT code. Its free atoms were relaxed in r²SCAN in VASP, to a largest force of 0.04 eV/Å.", "threshold_in_r²SCAN": {"eV": 9.15, "between_eV": [9.123, 9.625], "found": "where the spare energy vanishes, by interpolation", "the_Ti_leaves_just_above_it_as": "TiF", "ratio_to_the_frozen_removal_energy": 1.08}, "the_kicked_atoms": {"about": "In r²SCAN, before the kick. Bonds are judged by distance, up to 1.25 times the covalent radii's sum, but none is counted between a compound's cations, and only one for an H on a non-metal. Bader's charges scatter by about 0.1 e between like atoms.", "kicked_mass_Da": 66.9, "depth_of_the_Ti_under_the_highest_atom_Å": 0.74, "bonds_to_the_rest_Å": {"Ti–N": [1.93], "Ti–F": [1.96, 1.99, 1.99]}, "bonds_within_the_group_Å": {"Ti–F": [1.79]}, "Bader_charges_e": {"the_kicked_Ti": 2.07, "the_whole_group": 1.44, "mean_of_the_atoms_that_hold_it": {"F": -0.71, "N": -1.67}}}, "frozen_removal_energy": {"about": "The energy to take the kicked atoms far away with every atom frozen, theirs and the slab's, as single points on the r²SCAN structure. The slab and the free atoms are each neutral, and each the lowest that a few starting spins led to. The other methods start from r²SCAN's electronic states, and only rVV10 has long-range dispersion. Nothing relaxes, so it's more than a desorption energy.", "eV": {"r²SCAN": 8.45, "r²SCAN+rVV10": 8.73, "PBEsol": 9.14, "RPBE": 7.49}, "the_methods": "agree that it costs energy", "spread_eV": 1.64, "spread_%_of_r²SCAN's": 19.4, "moments_in_r²SCAN_μB": {"free TiF": 3, "the slab that is left": 0.06}}, "trials_in_r²SCAN": [{"kick_eV": 8.159, "outcome": "the Ti turned back", "after_fs": 201, "steps_calculated": 94, "highest_rise_of_the_group's_centre_Å": 3.14, "gained_by_changes_of_spin_state_eV": 0.15, "drift_of_the_total_energy_%_of_the_kick": 0.3}, {"kick_eV": 9.123, "outcome": "TiF comes clear, but would fall back", "after_fs": 159, "steps_calculated": 90, "highest_rise_of_the_group's_centre_Å": 4.01, "kinetic_energy_along_the_normal_eV": 0.42, "binding_that_remains_eV": 0.43, "spare_eV": -0.04, "drift_of_the_total_energy_%_of_the_kick": 0.8}, {"kick_eV": 9.625, "outcome": "TiF leaves", "after_fs": 148, "steps_calculated": 82, "highest_rise_of_the_group's_centre_Å": 4.52, "kinetic_energy_along_the_normal_eV": 1.34, "binding_that_remains_eV": 0.43, "spare_eV": 0.86, "drift_of_the_total_energy_%_of_the_kick": 0.9}, {"kick_eV": 10.2, "outcome": "TiF leaves", "after_fs": 121, "steps_calculated": 71, "highest_rise_of_the_group's_centre_Å": 4.19, "kinetic_energy_along_the_normal_eV": 1.92, "binding_that_remains_eV": 0.45, "spare_eV": 1.43, "gained_by_changes_of_spin_state_eV": 0.01, "drift_of_the_total_energy_%_of_the_kick": 0.6}, {"kick_eV": 12.13, "outcome": "TiF leaves", "after_fs": 116, "steps_calculated": 69, "highest_rise_of_the_group's_centre_Å": 4.66, "kinetic_energy_along_the_normal_eV": 3.13, "binding_that_remains_eV": 0.38, "spare_eV": 2.65, "gained_by_changes_of_spin_state_eV": 0.46, "drift_of_the_total_energy_%_of_the_kick": 1.0}], "tests_of_the_method": {"The frozen removal energy in r²SCAN on a shifted 4×4 mesh": {"eV": 8.37, "difference_eV": -0.07, "difference_%": -0.9}}, "structure": {"about": "In Å, with atoms counted from 0.", "cell": [[8.449, 0.0, 0.0], [0.0, 8.449, 0.0], [0.0, 0.0, 22.9]], "symbols": ["Ti", "Ti", "Ti", "Ti", "Ti", "Ti", "Ti", "Ti", "N", "N", "N", "N", "N", "N", "N", "N", "Ti", "Ti", "Ti", "Ti", "Ti", "Ti", "Ti", "Ti", "N", "N", "N", "N", "N", "N", "N", "N", "Ti", "Ti", "Ti", "Ti", "Ti", "Ti", "Ti", "Ti", "N", "N", "N", "N", "N", "N", "N", "Ti", "Ti", "Ti", "Ti", "Ti", "Ti", "Ti", "Ti", "N", "N", "N", "N", "F", "N", "F", "F", "F", "F", "F", "F", "F", "F", "F", "F", "F"], "positions": [[2.112, 4.224, 2.0], [4.224, 6.336, 2.0], [2.112, 0.0, 2.0], [4.224, 2.112, 2.0], [6.336, 4.224, 2.0], [0.0, 6.336, 2.0], [6.336, 0.0, 2.0], [0.0, 2.112, 2.0], [4.224, 4.224, 2.0], [6.336, 6.336, 2.0], [4.224, 0.0, 2.0], [6.336, 2.112, 2.0], [0.0, 4.224, 2.0], [2.112, 6.336, 2.0], [0.0, 0.0, 2.0], [2.112, 2.112, 2.0], [4.224, 4.224, 4.112], [6.336, 6.336, 4.112], [4.224, 0.0, 4.112], [6.336, 2.112, 4.112], [0.0, 4.224, 4.112], [2.112, 6.336, 4.112], [0.0, 0.0, 4.112], [2.112, 2.112, 4.112], [6.336, 4.224, 4.112], [0.0, 6.336, 4.112], [6.336, 0.0, 4.112], [0.0, 2.112, 4.112], [2.112, 4.224, 4.112], [4.224, 6.336, 4.112], [2.112, 0.0, 4.112], [4.224, 2.112, 4.112], [6.337, 4.292, 6.12], [0.0, 6.336, 6.196], [6.336, -0.04, 6.389], [0.0, 2.112, 6.27], [2.112, 4.263, 6.389], [4.224, 6.336, 6.196], [2.112, -0.068, 6.119], [4.225, 2.112, 6.27], [-0.026, 4.239, 6.298], [2.112, 6.343, 6.202], [0.026, -0.015, 6.297], [2.112, 2.082, 6.277], [4.25, 4.239, 6.298], [4.198, -0.015, 6.297], [6.337, 2.142, 6.277], [0.138, 4.122, 8.411], [2.112, 4.325, 10.359], [-0.138, 0.099, 8.411], [2.112, 2.214, 8.39], [4.086, 4.122, 8.411], [6.336, 8.342, 10.361], [4.363, 0.099, 8.411], [6.337, 2.007, 8.391], [4.224, 2.111, 8.371], [6.336, -0.099, 8.426], [0.0, 2.111, 8.371], [2.112, 4.321, 8.425], [0.0, 6.335, 8.287], [6.336, 6.33, 6.202], [0.126, 4.253, 10.402], [2.112, 0.03, 8.356], [-0.127, -0.038, 10.401], [4.098, 4.253, 10.402], [2.112, 5.962, 11.086], [6.337, 4.193, 8.356], [4.224, 6.335, 8.287], [4.351, 8.411, 10.401], [6.336, 6.711, 11.102], [6.337, 10.294, 10.455], [2.112, 2.369, 10.453]], "held_atoms": [0, 1, 2, 3, 4, 5, 6, 7, 8, 9, 10, 11, 12, 13, 14, 15, 16, 17, 18, 19, 20, 21, 22, 23, 24, 25, 26, 27, 28, 29, 30, 31], "kicked_atoms": [48, 65], "direction_of_the_kick": [0, 0, 1], "moves_of_over_0.2_Å_by_the_end_of_the_trial_at_9.625_eV": {"Ti 47": [0.11, 0.11, 0.39], "Ti 48": [-0.02, 0.07, 4.42], "Ti 50": [0.0, 0.03, 0.67], "Ti 51": [-0.11, 0.11, 0.4], "N 58": [0.0, -0.22, 0.18], "F 61": [0.19, 0.52, 0.17], "F 64": [-0.19, 0.52, 0.17], "F 65": [0.01, -3.04, 4.79], "F 71": [0.0, -0.67, 0.38]}}, "run_times": ["r²SCAN relaxation in VASP (72 atoms): 2,357 s on 32 vCPUs (AMD EPYC).", "single point in VASP (r²SCAN), 8 runs (70 to 72 atoms): 189 to 1,270 s each on 32 vCPUs (AMD EPYC).", "single points of a free atom or molecule in VASP, in several spin states (r²SCAN), 5 runs (2 atoms): 251 to 382 s each on 16 vCPUs (AMD EPYC, Intel Xeon).", "a leg of a r²SCAN trajectory in VASP, 22 runs (72 atoms): 3,481 to 9,725 s each on 32 vCPUs (AMD EPYC, Intel Xeon).", "single points in VASP (r²SCAN, r²SCAN+rVV10, PBEsol, RPBE), 2 runs (70 to 72 atoms): 266 to 314 s each on 32 vCPUs (AMD EPYC).", "single points of a free atom or molecule in VASP, in several spin states (r²SCAN, r²SCAN+rVV10, PBEsol, RPBE) (2 atoms): 424 s on 16 vCPUs (AMD EPYC).", "r²SCAN single point in VASP, with Bader's charges by critic2 (72 atoms): 277 s on 32 vCPUs (AMD EPYC)."]}